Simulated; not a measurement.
{"formula": "Sc6Pd2In", "space_group": "Immm", "property": "plasma frequency and Fermi velocity", "method": {"name": "r²SCAN", "program": "The DFT code and BoltzTraP2 26.3.1", "known_error": "In our tests on 28 metals, its plasma frequencies missed the measured ones by 13% in the median and were mostly too high, most of all in the magnets Fe and FeSn, at 1.7 and 2.6 times the measured."}, "notes": ["BoltzTraP2 interpolated the bands from 1728 irreducible k-points. The sums over the Fermi surface are at 300 K, without spin–orbit coupling. The plasma frequency is Drude's, unscreened. All electrons are taken to have one mean free path λ, which isn't calculated. Correlations that make electrons heavier are left out."], "values": {"plasma_frequency_eV": 1.46, "rms_fermi_velocity_1e5_m_per_s": 1.54, "resistivity_times_mean_free_path_1e-16_ohm_m2": 39.7, "lowest_plasma_frequency_eV": 1.3, "highest_plasma_frequency_eV": 1.65, "resistivity_times_mean_free_path_along_best_axis_1e-16_ohm_m2": 31.8, "resistivity_times_mean_free_path_along_worst_axis_1e-16_ohm_m2": 47.0}, "structure": {"cell": {"a": 8.957, "b": 9.072, "c": 9.671}, "sites": [["Sc", "8l", 0, 0.2948, 0.237], ["Sc", "8m", 0.2077, 0, 0.1737], ["Sc", "8n", 0.2903, 0.3132, 0], ["Pd", "4g", 0, 0.1549, 0], ["Pd", "4i", 0, 0, 0.3612], ["In", "2b", 0, 0.5, 0.5], ["In", "2d", 0.5, 0, 0.5]], "relaxed_in": "r²SCAN", "starting_structure": "a calculated one from the Alexandria database"}, "ground_state": {"method": "r²SCAN", "program": "dft", "energy_above_hull_meV_per_atom": 38, "magnetic_order": "none"}, "notes_on_the_results": {"notes": ["The plasma frequency is 1.65 eV along a, 1.40 along b and 1.30 along c, with a root mean square of 1.46. On their own k-mesh, these sums have 0.75 states per eV and atom at the Fermi level.", "The resistivity times λ is 31.8 × 10⁻¹⁶ Ω m² along a, 43.7 along b and 47.0 along c, with a harmonic mean of 39.7."]}, "run_times": {"this_property": ["r²SCAN single point with band energies, 10 runs (18 atoms, 108 k-points): from 13 s (bands at 38 k-points) to 90 s (bands at 864 k-points) on 16 vCPUs, summing to 9.3 min.", "BoltzTraP2, band interpolation and Boltzmann transport, 5 runs (18 atoms, 12 bands): from 3 s (38 irreducible k-points) to 16 s (1,728 irreducible k-points) on 4 vCPUs (Intel Xeon), summing to 30 s.", "Together these used 2.5 vCPU-hours."]}}